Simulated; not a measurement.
{"formula": "LiHg2I", "space_group": "Cmcm", "property": "Bader charges", "method": {"name": "r²SCAN+rVV10, with Bader's analysis of the density", "program": "our DFT code", "known_error": "In our tests on over 100 crystals, our DFT code's and VASP's mean charges of an element differed by 0.01 e in the median, and by about 0.3 e at most, in perchlorates, where our DFT code's match a calculation with all the electrons."}, "notes": ["A Bader charge is not an oxidation state: in a salt it's usually smaller, and in an alloy it also counts how the atoms share the space.", "Our own script averages the atoms' charges, and gives any maximum of the density on a bond between two like atoms of a non-metal or metalloid to those atoms.", "Electrons between the atoms, as in an electride, count as an atom's unless the density has a maximum there.", "The values leave out spin–orbit coupling."], "caution": "The crystal's structure or ground state is in some doubt; see the notes after the results.", "values": {"mean_charges_e": {"Li": 0.91, "Hg": -0.01, "I": -0.89}, "mean_basin_volumes_Å3": {"Li": 4.4, "Hg": 28.9, "I": 50.3}}, "structure": {"cell": {"a": 4.193, "b": 26.152, "c": 4.102}, "sites": [["Li", "4c", 0, 0.2019, 0.25], ["Hg", "4c", 0, 0.5473, 0.25], ["Hg", "4c", 0, 0.9343, 0.25], ["I", "4c", 0, 0.3107, 0.25]], "relaxed_in": "r²SCAN+rVV10", "starting_structure": "a calculated one from the Alexandria database"}, "ground_state": {"method": "r²SCAN+rVV10", "program": "our DFT code", "energy_above_hull_meV_per_atom": 81, "magnetic_order": "none"}, "notes_on_the_results": {"notes": ["The remaining notes are on the crystal's structure and ground state.", "The crystal's relaxation moved far from the starting structure."]}, "run_times": {"this_property": ["Our DFT code, r²SCAN+rVV10 single point with Bader charges (8 atoms, 384 k-points): 19 s on 4 vCPUs (AMD EPYC)."]}}